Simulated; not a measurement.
{"property": "how strain changes a hop's barrier", "host": "zinc-blende GaP", "formula": "GaP", "defect": "an interstitial Ta", "symbol": "Ta_i", "method": "Plane-wave PAW DFT, in a supercell of 256 sites with one k-point away from Γ, Gaussian smearing of 0.01 eV and no symmetry, at 0 K and without vibrations, dispersion or spin–orbit coupling. The starts are the lowest form and the highest saddle of the lowest path for long-range travel that a search with elastic bands had found in r²SCAN, without strain and with an older build. r²SCAN relaxed the atoms to 0.005 eV/Å without strain, and to 0.01 at each strain of the series. The saddle, to twice those forces, came from a minimum-mode search that tested its curvature and order once but not its ends, and was mostly followed by relaxations across that mode and our own Newton steps along it. HSE06 and PBEsol each moved the atoms again, without strain. Each method has its own lattice and elastic constants, and its cutoff's middle is 450 eV in r²SCAN, 390 eV in HSE06 and 390 eV in PBEsol. Each relaxed cell was searched for lower electronic states, with an open shell's net spin held. A strained one starts from the unstrained structure and magnetic order, so another form may come lower under strain. Dipoles come from the stress less the perfect supercell's, averaged over the defect's own symmetry. Charged formation energies have Kumagai and Oba's correction, with r²SCAN's static permittivity and its slope in the strain. Their dipoles take the band edge's own slope, in place of the program's estimated offset. A barrier is a plain difference of energies.", "known_error": "This kind missed its check against measurements. The main methods missed five measured migration volumes, all small, by 93% of their mean size on average. Only one was in a host with a gap, germanium, where r²SCAN has the right sign but over twice the size. No saddle's anisotropy was checked. A migration volume can depend on the supercell's size, mostly in oxides and Ge. In r²SCAN a larger supercell changed 13 of 77 migration volumes by over 10% and 0.5 Å³, with a median of 19% among those. Ten of them were among the 32 in oxides, and two among the five in Ge.", "definitions": "Strain and stress are positive in tension. The conventional cell's a lies along x and its b in the plane of x and y, and tensors are listed as xx, yy, zz, yz, xz and xy. The elastic dipole is minus the formation energy's slope in the strain, with the atoms' chemical potentials fixed. The relaxation volume is that energy's slope in the pressure, where 1 Å³ is 6.24 meV/GPa. It's the crystal's change of volume at a fixed number of sites. An atom's listed neighbours are only its nearest, and may leave out bonds that are over about a tenth longer. A charged defect's values depend on where its electrons go, and have the Fermi level tied to the valence band's top unless they name the conduction band. Where a strain splits either edge, dipoles and slopes take its mean. The barrier is the saddle's energy over the lowest form's, which needn't lie beside it, and leaves out the defect's formation. The migration dipole is the saddle's less the mean over the lowest form's orientations, and a positive migration volume means that pressure raises the barrier. Under biaxial strain the crystal is a film on the named plane with a free face, and under uniaxial stress a bar along the named direction with free sides, both by linear elasticity. Slopes are for the printed orientation under each equivalent plane or direction. The series takes at each sign the one that lowers the energy most, as if the defect could turn, and does so for the form and the saddle separately, so it gives the easiest copy of this hop, which needn't be enough for long-range travel. The barrier's slopes hold only while a strain splits the lowest form's orientations by less than kT.", "notes": ["By the search, a change of spin on the way could lower the barrier.", "This charge needn't be the stable one at a given Fermi level."], "host_crystal": {"space_group": "F-43m", "a_b_c_Å": {"r²SCAN": [5.452, 5.452, 5.452], "HSE06": [5.465, 5.465, 5.465], "PBEsol": [5.438, 5.438, 5.438]}, "volume_per_atom_Å3": {"r²SCAN": 20.26, "HSE06": 20.4, "PBEsol": 20.1}, "bulk_modulus_GPa": {"r²SCAN": 88, "HSE06": 88, "PBEsol": 85}, "elastic_constants_in_r²SCAN_GPa": {"C11": 142, "C12": 61, "C44": 73}, "band_gap_eV": {"r²SCAN": 1.85, "HSE06": 2.27, "PBEsol": 1.46}, "gap_under_pressure_meV_per_GPa": {"r²SCAN": -19.1, "HSE06": -20.1, "PBEsol": -21.1}}, "lowest_form": {"charge": 2, "net_spin_μB": 3, "structure_in_r²SCAN": {"point_group_within_0.04_Å": "-43m", "in_words": "One Ta lies between the sites, with 4 Ga at 2.62 Å and 6 P at 2.72 Å. The largest moments, in μB, are 1.54 on Ta, 0.12 on P, 0.12 on P and 0.12 on P.", "nearest_atoms_Å": ["Ta 0.00 0.00 0.00", "Ga -1.51 1.51 1.51", "Ga 1.51 -1.51 1.51", "Ga -1.51 -1.51 -1.51", "Ga 1.51 1.51 -1.51", "P 0.00 0.00 -2.72", "P 0.00 -2.72 0.00", "P 2.72 0.00 0.00", "P -2.72 0.00 0.00", "P 0.00 2.72 0.00", "P 0.00 0.00 2.72"]}, "Bader_charges_and_volumes_in_r²SCAN": "Ta +1.19 e and 15.5 Å³; the perfect host's Ga +0.92 e and 14.7 Å³; the perfect host's P -0.92 e and 25.8 Å³", "elastic_dipole_eV": {"r²SCAN": [9.1, 9.1, 9.1, 0.0, 0.0, 0.0], "HSE06": [8.6, 8.6, 8.6, 0.0, 0.0, 0.0], "PBEsol": [7.9, 7.9, 7.9, 0.0, 0.0, 0.0]}, "relaxation_volume_Å3": {"r²SCAN": 16.6, "HSE06": 15.8, "PBEsol": 14.9}, "relaxation_volume_with_the_Fermi_level_at_the_conduction_band_Å3": {"r²SCAN": 10.5, "HSE06": 9.3, "PBEsol": 8.1}}, "saddle": {"charge": 2, "net_spin_μB": 3, "structure_in_r²SCAN": {"point_group_within_0.04_Å": "m", "in_words": "One Ta lies between the sites, with 3 P at 2.41 to 2.44 Å and 3 Ga at 2.57 to 2.66 Å. The host's other largest moves are Ga by 0.45 Å, Ga by 0.38 Å and Ga by 0.38 Å. The largest moments, in μB, are 1.48 on Ta, 0.14 on Ga, 0.13 on P and 0.13 on P.", "nearest_atoms_Å": ["Ta 0.00 0.00 0.00", "P 0.70 2.26 0.43", "P -2.26 -0.70 0.43", "P 0.61 -0.61 -2.29", "Ga -0.79 0.79 2.31", "Ga -0.89 -2.32 -0.93", "Ga 2.32 0.89 -0.93"]}, "Bader_charges_and_volumes_in_r²SCAN": "Ta +1.12 e and 17.2 Å³", "elastic_dipole_eV": {"r²SCAN": [16.0, 16.0, 17.9, 0.2, -0.2, 2.4], "HSE06": [15.4, 15.4, 18.0, 0.1, -0.1, 2.3], "PBEsol": [15.6, 15.6, 15.6, 0.3, -0.3, 0.3]}, "relaxation_volume_Å3": {"r²SCAN": 30.4, "HSE06": 29.7, "PBEsol": 29.5}, "relaxation_volume_with_the_Fermi_level_at_the_conduction_band_Å3": {"r²SCAN": 24.2, "HSE06": 23.3, "PBEsol": 22.7}}, "hop": {"largest_moves_between_its_ends": "Ta by (-1.4, 1.4, -1.4) Å", "barrier_eV": {"r²SCAN": 2.08, "HSE06": 2.19, "PBEsol": 2.04}, "migration_dipole_eV": {"r²SCAN": [6.9, 6.9, 8.8, 0.2, -0.2, 2.4], "HSE06": [6.8, 6.8, 9.4, 0.1, -0.1, 2.3], "PBEsol": [7.8, 7.8, 7.8, 0.3, -0.3, 0.3]}, "migration_volume_Å3": {"r²SCAN": 13.8, "HSE06": 14.0, "PBEsol": 14.6}, "slopes_of_the_barrier": {"meV_per_%_of_biaxial_strain": {"(0 0 1)": {"r²SCAN": -63, "HSE06": -55, "PBEsol": -86}, "(0 1 0), (1 0 0)": {"r²SCAN": -99, "HSE06": -103, "PBEsol": -86}}, "meV_per_%_of_strain_under_uniaxial_stress": {"[1 1 0]": {"r²SCAN": -56, "HSE06": -50, "PBEsol": -45}, "[1 -1 0]": {"r²SCAN": -6, "HSE06": -4, "PBEsol": -39}, "[1 0 -1], [0 1 1]": {"r²SCAN": -51, "HSE06": -52, "PBEsol": -45}, "[0 1 -1], [1 0 1]": {"r²SCAN": -46, "HSE06": -49, "PBEsol": -39}}}, "classical_rates_with_an_assumed_prefactor_of_1e13_per_s": {"at_400_°C": {"log10_of_hops_per_s": {"r²SCAN": -2.6, "HSE06": -3.4, "PBEsol": -2.3}, "factor_at_1_GPa_of_pressure": {"r²SCAN": 0.23, "HSE06": 0.22, "PBEsol": 0.21}, "range_of_the_methods_in_decades": 1.1}}}, "agreement_of_the_methods": "Each of the defect's volumes and slopes has 3 methods. Of the 11 that aren't close to zero, they agree on every sign, and their range is a median 17% of the largest size.", "series_in_r²SCAN": {"hydrostatic_pressure": {"volume_change_%": [-1.5, 0.0, 1.5], "pressure_GPa": [1.36, 0.0, -1.27], "lowest_form": {"mean_distance_from_Ta_to_its_4_nearest_Ga_Å": [2.608, 2.616, 2.625]}, "saddle": {"mean_distance_from_Ta_to_its_3_nearest_P_Å": [2.413, 2.422, 2.431]}, "barrier_eV": [2.2, 2.085, 1.973]}, "biaxial_strain_on_(0 0 1)_unless_another_is_named": {"strain_%": [-2.0, -1.0, 0.0, 1.0, 2.0], "stress_GPa": [-3.24, -1.57, 0.0, 1.46, 2.83], "volume_change_per_unit_strain": 1.15, "lowest_form": {"mean_distance_from_Ta_to_its_4_nearest_Ga_Å": [2.604, 2.61, 2.616, 2.623, 2.629]}, "saddle": {"plane": ["(0 0 1)", "(0 0 1)", null, "(0 1 0)", "(0 1 0)"], "mean_distance_from_Ta_to_its_3_nearest_P_Å": [2.406, 2.413, 2.422, 2.427, 2.434]}, "barrier_eV": [2.196, 2.144, 2.085, 1.971, 1.838]}, "uniaxial_stress_along_[1 1 0]_unless_another_is_named": {"strain_%": [-1.0, 0.0, 1.0], "stress_GPa": [-1.52, 0.0, 1.45], "volume_change_per_unit_strain": 0.56, "lowest_form": {"mean_distance_from_Ta_to_its_4_nearest_Ga_Å": [2.613, 2.616, 2.619]}, "saddle": {"direction": ["[1 -1 0]", null, "[1 1 0]"], "mean_distance_from_Ta_to_its_3_nearest_P_Å": [2.42, 2.422, 2.428]}, "barrier_eV": [2.088, 2.085, 2.028]}}, "run_times": ["r²SCAN relaxation and search for lower states of the perfect supercell, in the DFT code (256 atoms): 176 s on 32 vCPUs (AMD EPYC).", "r²SCAN relaxation and search for lower states, in the DFT code (257 atoms): 430 s on 32 vCPUs (Intel Xeon 6975P-C).", "r²SCAN relaxations and searches for lower states under strain of the perfect supercell, in the DFT code, 5 runs (256 atoms): 316 to 649 s each on 32 vCPUs (AMD EPYC).", "r²SCAN relaxations and searches for lower states under strain, in the DFT code (257 atoms): 3,071 s on 32 vCPUs (AMD EPYC 9755).", "r²SCAN saddle search and search for lower states, in the DFT code (257 atoms): 5,361 s on 32 vCPUs (Intel Xeon 6975P-C).", "r²SCAN saddle searches and searches for lower states under strain, in the DFT code (257 atoms): 15,230 s on 32 vCPUs (Intel Xeon 6975P-C).", "HSE06 relaxation and search for lower states of the perfect supercell, in the DFT code (256 atoms): 56 s on one H200.", "HSE06 relaxation and search for lower states, in the DFT code (257 atoms): 63 s on one H100.", "HSE06 saddle search and search for lower states, in the DFT code (257 atoms): 946 s on one H100.", "PBEsol relaxation and search for lower states of the perfect supercell, in the DFT code (256 atoms): 196 s on 16 vCPUs (AMD EPYC).", "PBEsol relaxation and search for lower states, in the DFT code (257 atoms): 461 s on 16 vCPUs (Intel Xeon 6975P-C).", "PBEsol saddle search and search for lower states, in the DFT code (257 atoms): 4,319 s on 16 vCPUs (AMD EPYC 9755)."]}